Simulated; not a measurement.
{"material": "amorphous Ta₀.₉Ti₀.₁O₂.₄₅ on GaN", "family": "amorphous insulators on GaN and silicon carbide", "design": {"channel": "GaN", "host": "Ta", "guest": "Ti", "share": 0.1, "nitrogen": 0}, "what": "one periodic stack of amorphous Ta₀.₉Ti₀.₁O₂.₄₅ and GaN(0001), with two interfaces", "formula": "Ga120Ta26Ti3H18N120O80", "method": "Quenched from the melt with the learned potential PET-MAD, and partly relaxed in r²SCAN with the channel's inner planes held. The barriers use this stack's line-up, HSE06 edges for the channel, and dielectric-dependent PBE0 edges for the vibrating glass. The channel is two mirrored halves, whose backs are capped with hydrogen and face each other across a gap.", "check_against_measurements": {"summary": "Barriers for holes were compared with 18 photoemission values from three groups, mostly of simple oxides on GaN. A change of insulator within one group's values was 0.63 eV off, against 1.03 eV for predicting no change, but among the metal oxides alone it was hardly better than predicting no change. Barriers for electrons failed the same check (1.6 eV off, no better than no change), and oxynitrides, the interface's own dipole and the other properties are unchecked.", "properties": {"barrier for holes": {"bar": "missed, with an error in a change of 0.63 eV, where 0.5 was allowed and predicting no change gives 1.03", "least_change_taken_as_resolved": "0.65 eV"}}, "failed": {"barrier for electrons": "an error in a change of 1.63 eV, against a bar of 0.50 and 1.60 for predicting no change"}}, "known_limit": "Against 12 measured cases on GaN and SiC, ten of this method's conduction edges were within about 0.8 eV, as often high as low. MgO's was about 3 eV too low, and that of an oxide of Al and Ti 1.5 eV too high. So a change in the barrier for electrons between insulators was no better than predicting none.", "caveats": ["By our own rule, a cell is partly crystallised if its cations' strongest Bragg peak is over half a perfect crystal's. Glassy ones have 0.15 to 0.4 of it, and some lie between.", "The hybrid's gaps of these glasses can miss those of real films by about 2 eV either way. Silica's is 9.9 eV against a measured 8.9 (Afanas'ev and Stesmans, 2000), and MgO's barriers on GaN are 2.3 eV for holes and 0.1 for electrons, against a measured 1.2 and 2.8 (Supardan and colleagues, 2019)."], "against_photoemission": "This very pair wasn't compared. In the check's Ta₂O₅ on GaN, the insulator's conduction edge over the channel's valence edge is 0.78 eV above one group's measured value, and the barrier for holes is 0.44 eV above one group's measured value. This design may miss by another amount.", "quench_ps": 13.8, "partly_crystallised": false, "strongest_bragg_peak_of_the_cations": 0.278, "barriers_ev": {"electrons": 0.917, "holes": 1.406}, "r2scan_gap_at_one_k_point_ev": 2.415, "largest_force_left_ev_angstrom": 0.124, "structure_from_learned_potential": {"lattice_angstrom": [[9.567, 5.524, 0.0], [-9.567, 5.524, 0.0], [0.0, 0.0, 46.225]], "sites_fractional": [["Ga", 0.9977, 0.5007, 0.6067], ["Ga", 0.1623, 0.8315, 0.6063], ["Ga", 0.996, 0.9983, 0.6078], ["Ga", 0.162, 0.3327, 0.6086], ["Ga", 0.331, 0.6647, 0.6048], ["Ga", 0.3347, 0.1692, 0.6083], ["Ga", 0.4985, 0.5025, 0.6074], ["Ga", 0.6652, 0.8377, 0.6065], ["Ga", 0.498, 0.9994, 0.6056], ["Ga", 0.6665, 0.339, 0.6079], ["Ga", 0.8274, 0.6687, 0.6026], ["Ga", 0.8332, 0.1712, 0.6086], ["N", 0.165, 0.6669, 0.593], ["N", 0.3294, 0.9997, 0.5935], ["N", 0.1654, 0.1659, 0.5951], ["N", 0.33, 0.4952, 0.5931], ["N", 0.4978, 0.8343, 0.5921], ["N", 0.4995, 0.3368, 0.5935], ["N", 0.66, 0.6694, 0.5918], ["N", 0.8322, 0.0037, 0.5939], ["N", 0.6653, 0.1708, 0.5941], ["N", 0.8317, 0.5015, 0.5926], ["N", 0.9981, 0.8345, 0.5918], ["N", 0.9989, 0.3348, 0.5925], ["Ga", 0.1661, 0.6664, 0.5507], ["Ga", 0.3327, 0.0002, 0.5511], ["Ga", 0.1667, 0.1669, 0.5519], ["Ga", 0.3327, 0.4983, 0.551], ["Ga", 0.5, 0.8336, 0.5504], ["Ga", 0.5001, 0.3339, 0.5512], ["Ga", 0.6647, 0.6668, 0.5501], ["Ga", 0.8335, 0.0009, 0.5514], ["Ga", 0.6674, 0.1679, 0.5514], ["Ga", 0.8332, 0.4992, 0.5505], ["Ga", 0.0004, 0.8343, 0.5502], ["Ga", 0.0002, 0.3333, 0.5511], ["N", 0.0, 0.5, 0.5369], ["N", 0.1667, 0.8333, 0.5369], ["N", 0.0, 0.0, 0.5369], ["N", 0.1667, 0.3333, 0.5369], ["N", 0.3333, 0.6667, 0.5369], ["N", 0.3333, 0.1667, 0.5369], ["N", 0.5, 0.5, 0.5369], ["N", 0.6667, 0.8333, 0.5369], ["N", 0.5, 0.0, 0.5369], ["N", 0.6667, 0.3333, 0.5369], ["N", 0.8333, 0.6667, 0.5369], ["N", 0.8333, 0.1667, 0.5369], ["Ga", 0.0, 0.5, 0.4946], ["Ga", 0.1667, 0.8333, 0.4946], ["Ga", 0.0, 0.0, 0.4946], ["Ga", 0.1667, 0.3333, 0.4946], ["Ga", 0.3333, 0.6667, 0.4946], ["Ga", 0.3333, 0.1667, 0.4946], ["Ga", 0.5, 0.5, 0.4946], ["Ga", 0.6667, 0.8333, 0.4946], ["Ga", 0.5, 0.0, 0.4946], ["Ga", 0.6667, 0.3333, 0.4946], ["Ga", 0.8333, 0.6667, 0.4946], ["Ga", 0.8333, 0.1667, 0.4946], ["N", 0.1667, 0.6667, 0.4808], ["N", 0.3333, 1.0, 0.4808], ["N", 0.1667, 0.1667, 0.4808], ["N", 0.3333, 0.5, 0.4808], ["N", 0.5, 0.8333, 0.4808], ["N", 0.5, 0.3333, 0.4808], ["N", 0.6667, 0.6667, 0.4808], ["N", 0.8333, 1.0, 0.4808], ["N", 0.6667, 0.1667, 0.4808], ["N", 0.8333, 0.5, 0.4808], ["N", 0.0, 0.8333, 0.4808], ["N", 1.0, 0.3333, 0.4808], ["Ga", 0.1667, 0.6667, 0.4384], ["Ga", 0.3333, 1.0, 0.4384], ["Ga", 0.1667, 0.1667, 0.4384], ["Ga", 0.3333, 0.5, 0.4384], ["Ga", 0.5, 0.8333, 0.4384], ["Ga", 0.5, 0.3333, 0.4384], ["Ga", 0.6667, 0.6667, 0.4384], ["Ga", 0.8333, 1.0, 0.4384], ["Ga", 0.6667, 0.1667, 0.4384], ["Ga", 0.8333, 0.5, 0.4384], ["Ga", 0.0, 0.8333, 0.4384], ["Ga", 1.0, 0.3333, 0.4384], ["N", 0.0, 0.5, 0.4246], ["N", 0.1667, 0.8333, 0.4246], ["N", 0.0, 0.0, 0.4246], ["N", 0.1667, 0.3333, 0.4246], ["N", 0.3333, 0.6667, 0.4246], ["N", 0.3333, 0.1667, 0.4246], ["N", 0.5, 0.5, 0.4246], ["N", 0.6667, 0.8333, 0.4246], ["N", 0.5, 0.0, 0.4246], ["N", 0.6667, 0.3333, 0.4246], ["N", 0.8333, 0.6667, 0.4246], ["N", 0.8333, 0.1667, 0.4246], ["Ga", 0.0, 0.5, 0.3822], ["Ga", 0.1667, 0.8333, 0.3822], ["Ga", 0.0, 0.0, 0.3822], ["Ga", 0.1667, 0.3333, 0.3822], ["Ga", 0.3333, 0.6667, 0.3822], ["Ga", 0.3333, 0.1667, 0.3822], ["Ga", 0.5, 0.5, 0.3822], ["Ga", 0.6667, 0.8333, 0.3822], ["Ga", 0.5, 0.0, 0.3822], ["Ga", 0.6667, 0.3333, 0.3822], ["Ga", 0.8333, 0.6667, 0.3822], ["Ga", 0.8333, 0.1667, 0.3822], ["N", 0.1667, 0.6667, 0.3684], ["N", 0.3333, 1.0, 0.3684], ["N", 0.1667, 0.1667, 0.3684], ["N", 0.3333, 0.5, 0.3684], ["N", 0.5, 0.8333, 0.3684], ["N", 0.5, 0.3333, 0.3684], ["N", 0.6667, 0.6667, 0.3684], ["N", 0.8333, 1.0, 0.3684], ["N", 0.6667, 0.1667, 0.3684], ["N", 0.8333, 0.5, 0.3684], ["N", 0.0, 0.8333, 0.3684], ["N", 1.0, 0.3333, 0.3684], ["H", 0.3333, 1.0, 0.3463], ["H", 0.1667, 0.1667, 0.3463], ["H", 0.3333, 0.5, 0.3463], ["H", 0.5, 0.8333, 0.3463], ["H", 0.6667, 0.6667, 0.3463], ["H", 0.6667, 0.1667, 0.3463], ["H", 0.8333, 0.5, 0.3463], ["H", 0.0, 0.8333, 0.3463], ["H", 1.0, 0.3333, 0.3463], ["Ga", 0.9979, 0.4975, 0.9988], ["Ga", 0.1652, 0.8337, 0.9992], ["Ga", 0.0025, 0.0007, 0.9984], ["Ga", 0.1692, 0.3351, 0.0022], ["Ga", 0.3369, 0.6704, 0.999], ["Ga", 0.3338, 0.1649, 0.9996], ["Ga", 0.4983, 0.4973, 0.0008], ["Ga", 0.6667, 0.8293, 0.0005], ["Ga", 0.5026, 0.9997, 0.0017], ["Ga", 0.6643, 0.3289, 0.0025], ["Ga", 0.8305, 0.6601, 0.0], ["Ga", 0.8361, 0.1669, 0.0005], ["N", 0.1654, 0.6659, 0.0121], ["N", 0.333, 0.9978, 0.014], ["N", 0.1676, 0.1651, 0.0142], ["N", 0.3352, 0.5039, 0.0139], ["N", 0.5028, 0.8325, 0.0146], ["N", 0.4977, 0.3303, 0.0142], ["N", 0.6669, 0.6628, 0.0146], ["N", 0.8347, 0.9977, 0.0132], ["N", 0.6698, 0.1655, 0.0147], ["N", 0.8329, 0.4971, 0.0144], ["N", 0.9961, 0.8308, 0.0127], ["N", 0.0011, 0.3358, 0.0144], ["Ga", 0.1665, 0.6665, 0.0552], ["Ga", 0.333, 0.9997, 0.056], ["Ga", 0.1667, 0.1658, 0.0561], ["Ga", 0.334, 0.5013, 0.0561], ["Ga", 0.5005, 0.8328, 0.0563], ["Ga", 0.4991, 0.3328, 0.0563], ["Ga", 0.6671, 0.6663, 0.0562], ["Ga", 0.8339, 0.9995, 0.0556], ["Ga", 0.6674, 0.1662, 0.0566], ["Ga", 0.834, 0.5002, 0.0563], ["Ga", 0.9993, 0.8333, 0.0555], ["Ga", 0.9999, 0.3341, 0.0562], ["N", 0.0, 0.5, 0.07], ["N", 0.1667, 0.8333, 0.07], ["N", 0.0, 0.0, 0.07], ["N", 0.1667, 0.3333, 0.07], ["N", 0.3333, 0.6667, 0.07], ["N", 0.3333, 0.1667, 0.07], ["N", 0.5, 0.5, 0.07], ["N", 0.6667, 0.8333, 0.07], ["N", 0.5, 0.0, 0.07], ["N", 0.6667, 0.3333, 0.07], ["N", 0.8333, 0.6667, 0.07], ["N", 0.8333, 0.1667, 0.07], ["Ga", 0.0, 0.5, 0.1124], ["Ga", 0.1667, 0.8333, 0.1124], ["Ga", 0.0, 0.0, 0.1124], ["Ga", 0.1667, 0.3333, 0.1124], ["Ga", 0.3333, 0.6667, 0.1124], ["Ga", 0.3333, 0.1667, 0.1124], ["Ga", 0.5, 0.5, 0.1124], ["Ga", 0.6667, 0.8333, 0.1124], ["Ga", 0.5, 0.0, 0.1124], ["Ga", 0.6667, 0.3333, 0.1124], ["Ga", 0.8333, 0.6667, 0.1124], ["Ga", 0.8333, 0.1667, 0.1124], ["N", 0.1667, 0.6667, 0.1262], ["N", 0.3333, 1.0, 0.1262], ["N", 0.1667, 0.1667, 0.1262], ["N", 0.3333, 0.5, 0.1262], ["N", 0.5, 0.8333, 0.1262], ["N", 0.5, 0.3333, 0.1262], ["N", 0.6667, 0.6667, 0.1262], ["N", 0.8333, 1.0, 0.1262], ["N", 0.6667, 0.1667, 0.1262], ["N", 0.8333, 0.5, 0.1262], ["N", 0.0, 0.8333, 0.1262], ["N", 1.0, 0.3333, 0.1262], ["Ga", 0.1667, 0.6667, 0.1686], ["Ga", 0.3333, 1.0, 0.1686], ["Ga", 0.1667, 0.1667, 0.1686], ["Ga", 0.3333, 0.5, 0.1686], ["Ga", 0.5, 0.8333, 0.1686], ["Ga", 0.5, 0.3333, 0.1686], ["Ga", 0.6667, 0.6667, 0.1686], ["Ga", 0.8333, 1.0, 0.1686], ["Ga", 0.6667, 0.1667, 0.1686], ["Ga", 0.8333, 0.5, 0.1686], ["Ga", 0.0, 0.8333, 0.1686], ["Ga", 1.0, 0.3333, 0.1686], ["N", 0.0, 0.5, 0.1824], ["N", 0.1667, 0.8333, 0.1824], ["N", 0.0, 0.0, 0.1824], ["N", 0.1667, 0.3333, 0.1824], ["N", 0.3333, 0.6667, 0.1824], ["N", 0.3333, 0.1667, 0.1824], ["N", 0.5, 0.5, 0.1824], ["N", 0.6667, 0.8333, 0.1824], ["N", 0.5, 0.0, 0.1824], ["N", 0.6667, 0.3333, 0.1824], ["N", 0.8333, 0.6667, 0.1824], ["N", 0.8333, 0.1667, 0.1824], ["Ga", 0.0, 0.5, 0.2247], ["Ga", 0.1667, 0.8333, 0.2247], ["Ga", 0.0, 0.0, 0.2247], ["Ga", 0.1667, 0.3333, 0.2247], ["Ga", 0.3333, 0.6667, 0.2247], ["Ga", 0.3333, 0.1667, 0.2247], ["Ga", 0.5, 0.5, 0.2247], ["Ga", 0.6667, 0.8333, 0.2247], ["Ga", 0.5, 0.0, 0.2247], ["Ga", 0.6667, 0.3333, 0.2247], ["Ga", 0.8333, 0.6667, 0.2247], ["Ga", 0.8333, 0.1667, 0.2247], ["N", 0.1667, 0.6667, 0.2386], ["N", 0.3333, 1.0, 0.2386], ["N", 0.1667, 0.1667, 0.2386], ["N", 0.3333, 0.5, 0.2386], ["N", 0.5, 0.8333, 0.2386], ["N", 0.5, 0.3333, 0.2386], ["N", 0.6667, 0.6667, 0.2386], ["N", 0.8333, 1.0, 0.2386], ["N", 0.6667, 0.1667, 0.2386], ["N", 0.8333, 0.5, 0.2386], ["N", 0.0, 0.8333, 0.2386], ["N", 1.0, 0.3333, 0.2386], ["H", 0.3333, 1.0, 0.2607], ["H", 0.1667, 0.1667, 0.2607], ["H", 0.3333, 0.5, 0.2607], ["H", 0.5, 0.8333, 0.2607], ["H", 0.6667, 0.6667, 0.2607], ["H", 0.6667, 0.1667, 0.2607], ["H", 0.8333, 0.5, 0.2607], ["H", 0.0, 0.8333, 0.2607], ["H", 1.0, 0.3333, 0.2607], ["Ta", 0.4709, 0.1147, 0.6703], ["O", 0.1184, 0.903, 0.8972], ["O", 0.4719, 0.3661, 0.7633], ["O", 0.4351, 0.7547, 0.8245], ["O", 0.3577, 0.7123, 0.9601], ["O", 0.6644, 0.3176, 0.9622], ["O", 0.6243, 0.1966, 0.6954], ["Ta", 0.2493, 0.6398, 0.7208], ["O", 0.0761, 0.2467, 0.7456], ["Ta", 0.2572, 0.2721, 0.7524], ["Ta", 0.7518, 0.9084, 0.8976], ["O", 0.3536, 0.9831, 0.9185], ["O", 0.4228, 0.7317, 0.6994], ["O", 0.5819, 0.3218, 0.8687], ["O", 0.2582, 0.1414, 0.7288], ["O", 0.3751, 0.6877, 0.7574], ["O", 0.9879, 0.489, 0.6463], ["O", 0.5786, 0.8892, 0.9104], ["O", 0.6153, 0.019, 0.8028], ["Ta", 0.7346, 0.179, 0.7258], ["O", 0.3548, 0.457, 0.7289], ["O", 0.2053, 0.1621, 0.7863], ["O", 0.2782, 0.7358, 0.9059], ["O", 0.6912, 0.2797, 0.8176], ["Ta", 0.6756, 0.6315, 0.8019], ["O", 0.8807, 0.0799, 0.9086], ["O", 0.858, 0.6255, 0.6889], ["Ta", 0.501, 0.6922, 0.6666], ["O", 0.1368, 0.7007, 0.8556], ["O", 0.1497, 0.8596, 0.9601], ["O", 0.1714, 0.1645, 0.9123], ["O", 0.837, 0.2345, 0.7667], ["O", 0.3986, 0.9645, 0.8585], ["O", 0.8055, 0.6738, 0.6422], ["O", 0.6539, 0.6523, 0.76], ["O", 0.1668, 0.3308, 0.963], ["O", 0.9032, 0.2816, 0.7044], ["O", 0.1689, 0.44, 0.8571], ["O", 0.0899, 0.5152, 0.7492], ["Ta", 0.9773, 0.8046, 0.6653], ["O", 0.6426, 0.8359, 0.6467], ["O", 0.7894, 0.9046, 0.8578], ["O", 0.7998, 0.6148, 0.9594], ["O", 0.1762, 0.6042, 0.8053], ["Ta", 0.9363, 0.9834, 0.8303], ["O", 0.7137, 0.4915, 0.7929], ["O", 0.0895, 0.9442, 0.8255], ["O", 0.5109, 0.5052, 0.9611], ["O", 0.959, 0.4884, 0.9589], ["Ta", 0.0363, 0.3599, 0.7704], ["Ta", 0.4276, 0.8619, 0.9343], ["O", 0.8523, 0.2013, 0.6473], ["Ti", 0.1912, 0.9405, 0.7218], ["Ta", 0.0272, 0.1968, 0.94], ["O", 0.3271, 0.1491, 0.9599], ["Ta", 0.2225, 0.0007, 0.796], ["O", 0.826, 0.8102, 0.8079], ["O", 0.6941, 0.5086, 0.9116], ["O", 0.1228, 0.8054, 0.6461], ["O", 0.6107, 0.6436, 0.6965], ["Ta", 0.2409, 0.8479, 0.8823], ["O", 0.904, 0.093, 0.8061], ["O", 0.4964, 0.0, 0.6455], ["Ta", 0.5468, 0.5261, 0.7306], ["O", 0.6073, 0.2123, 0.7546], ["O", 0.0363, 0.032, 0.9576], ["O", 0.1529, 0.5063, 0.6936], ["O", 0.5523, 0.6225, 0.903], ["O", 0.3051, 0.8845, 0.8009], ["O", 0.6644, 0.3727, 0.6483], ["O", 0.3703, 0.3779, 0.8751], ["O", 0.5161, 0.9974, 0.9626], ["O", 0.3771, 0.1825, 0.6473], ["Ta", 0.7421, 0.3041, 0.865], ["O", 0.3495, 0.6488, 0.6436], ["O", 0.3382, 0.9996, 0.6958], ["O", 0.6702, 0.7952, 0.9614], ["O", 0.6844, 0.004, 0.7248], ["O", 0.9721, 0.3619, 0.8111], ["Ta", 0.6541, 0.6445, 0.9395], ["O", 0.191, 0.7671, 0.7205], ["Ta", 0.0772, 0.5185, 0.8392], ["O", 0.0635, 0.1401, 0.8555], ["O", 0.8755, 0.1734, 0.9618], ["O", 0.7886, 0.329, 0.9054], ["O", 0.7696, 0.159, 0.8522], ["O", 0.5248, 0.5339, 0.6485], ["O", 0.8951, 0.4716, 0.8546], ["Ta", 0.173, 0.2843, 0.8811], ["O", 0.0399, 0.8974, 0.7016], ["O", 0.4169, 0.1513, 0.8042], ["O", 0.1448, 0.9149, 0.7615], ["O", 0.4835, 0.5654, 0.805], ["O", 0.0818, 0.3349, 0.9083], ["Ta", 0.7965, 0.4418, 0.9385], ["O", 0.8131, 0.8025, 0.915], ["O", 0.6559, 0.5885, 0.8459], ["O", 0.1387, 0.3293, 0.6481], ["Ta", 0.0018, 0.3532, 0.6674], ["Ti", 0.4507, 0.9226, 0.8232], ["Ta", 0.5765, 0.2902, 0.7857], ["O", 0.9751, 0.9523, 0.6466], ["Ta", 0.3477, 0.6154, 0.7937], ["O", 0.5984, 0.4169, 0.7079], ["Ti", 0.7793, 0.1703, 0.8094], ["Ta", 0.6825, 0.5204, 0.6716], ["O", 0.2295, 0.415, 0.7847], ["Ta", 0.1987, 0.0111, 0.9355], ["Ta", 0.5672, 0.4873, 0.8784]]}, "structure_after_r2scan": {"lattice_angstrom": [[9.567, 5.524, 0.0], [-9.567, 5.524, 0.0], [0.0, 0.0, 46.225]], "sites_fractional": [["Ga", 0.999, 0.5003, 0.607], ["Ga", 0.1641, 0.8319, 0.6065], ["Ga", 0.9965, 0.9971, 0.6075], ["Ga", 0.1648, 0.3334, 0.6083], ["Ga", 0.3329, 0.6651, 0.6051], ["Ga", 0.3362, 0.1696, 0.6089], ["Ga", 0.5006, 0.5033, 0.607], ["Ga", 0.6663, 0.8381, 0.6069], ["Ga", 0.4995, 0.0015, 0.6066], ["Ga", 0.6672, 0.3381, 0.608], ["Ga", 0.8301, 0.6688, 0.6022], ["Ga", 0.8359, 0.1721, 0.6086], ["N", 0.1664, 0.6668, 0.5932], ["N", 0.3311, 0.0002, 0.5938], ["N", 0.1664, 0.1654, 0.5952], ["N", 0.3324, 0.4965, 0.593], ["N", 0.4993, 0.8361, 0.5928], ["N", 0.5014, 0.3373, 0.5936], ["N", 0.6626, 0.6709, 0.5919], ["N", 0.8331, 0.0036, 0.594], ["N", 0.6676, 0.1713, 0.5942], ["N", 0.8324, 0.5001, 0.5928], ["N", 0.0003, 0.8344, 0.5916], ["N", 0.0015, 0.3356, 0.5925], ["Ga", 0.1663, 0.6665, 0.5509], ["Ga", 0.333, 0.0003, 0.5513], ["Ga", 0.1669, 0.1668, 0.552], ["Ga", 0.3329, 0.4985, 0.5509], ["Ga", 0.5002, 0.8341, 0.5507], ["Ga", 0.5003, 0.3339, 0.5513], ["Ga", 0.665, 0.6672, 0.5502], ["Ga", 0.8335, 0.0009, 0.5514], ["Ga", 0.6676, 0.1679, 0.5515], ["Ga", 0.8331, 0.4987, 0.5506], ["Ga", 0.0009, 0.8344, 0.5501], ["Ga", 0.0004, 0.3334, 0.551], ["N", 0.0, 0.5, 0.5369], ["N", 0.1667, 0.8333, 0.5369], ["N", 0.0, 0.0, 0.5369], ["N", 0.1667, 0.3333, 0.5369], ["N", 0.3333, 0.6667, 0.5369], ["N", 0.3333, 0.1667, 0.5369], ["N", 0.5, 0.5, 0.5369], ["N", 0.6667, 0.8333, 0.5369], ["N", 0.5, 0.0, 0.5369], ["N", 0.6667, 0.3333, 0.5369], ["N", 0.8333, 0.6667, 0.5369], ["N", 0.8333, 0.1667, 0.5369], ["Ga", 0.0, 0.5, 0.4946], ["Ga", 0.1667, 0.8333, 0.4946], ["Ga", 0.0, 0.0, 0.4946], ["Ga", 0.1667, 0.3333, 0.4946], ["Ga", 0.3333, 0.6667, 0.4946], ["Ga", 0.3333, 0.1667, 0.4946], ["Ga", 0.5, 0.5, 0.4946], ["Ga", 0.6667, 0.8333, 0.4946], ["Ga", 0.5, 0.0, 0.4946], ["Ga", 0.6667, 0.3333, 0.4946], ["Ga", 0.8333, 0.6667, 0.4946], ["Ga", 0.8333, 0.1667, 0.4946], ["N", 0.1667, 0.6667, 0.4808], ["N", 0.3333, 1.0, 0.4808], ["N", 0.1667, 0.1667, 0.4808], ["N", 0.3333, 0.5, 0.4808], ["N", 0.5, 0.8333, 0.4808], ["N", 0.5, 0.3333, 0.4808], ["N", 0.6667, 0.6667, 0.4808], ["N", 0.8333, 1.0, 0.4808], ["N", 0.6667, 0.1667, 0.4808], ["N", 0.8333, 0.5, 0.4808], ["N", 0.0, 0.8333, 0.4808], ["N", 1.0, 0.3333, 0.4808], ["Ga", 0.1667, 0.6667, 0.4384], ["Ga", 0.3333, 1.0, 0.4384], ["Ga", 0.1667, 0.1667, 0.4384], ["Ga", 0.3333, 0.5, 0.4384], ["Ga", 0.5, 0.8333, 0.4384], ["Ga", 0.5, 0.3333, 0.4384], ["Ga", 0.6667, 0.6667, 0.4384], ["Ga", 0.8333, 1.0, 0.4384], ["Ga", 0.6667, 0.1667, 0.4384], ["Ga", 0.8333, 0.5, 0.4384], ["Ga", 0.0, 0.8333, 0.4384], ["Ga", 1.0, 0.3333, 0.4384], ["N", 0.0, 0.5, 0.4246], ["N", 0.1667, 0.8333, 0.4246], ["N", 0.0, 0.0, 0.4246], ["N", 0.1667, 0.3333, 0.4246], ["N", 0.3333, 0.6667, 0.4246], ["N", 0.3333, 0.1667, 0.4246], ["N", 0.5, 0.5, 0.4246], ["N", 0.6667, 0.8333, 0.4246], ["N", 0.5, 0.0, 0.4246], ["N", 0.6667, 0.3333, 0.4246], ["N", 0.8333, 0.6667, 0.4246], ["N", 0.8333, 0.1667, 0.4246], ["Ga", 0.0, 0.5, 0.3822], ["Ga", 0.1667, 0.8333, 0.3822], ["Ga", 0.0, 0.0, 0.3822], ["Ga", 0.1667, 0.3333, 0.3822], ["Ga", 0.3333, 0.6667, 0.3822], ["Ga", 0.3333, 0.1667, 0.3822], ["Ga", 0.5, 0.5, 0.3822], ["Ga", 0.6667, 0.8333, 0.3822], ["Ga", 0.5, 0.0, 0.3822], ["Ga", 0.6667, 0.3333, 0.3822], ["Ga", 0.8333, 0.6667, 0.3822], ["Ga", 0.8333, 0.1667, 0.3822], ["N", 0.1667, 0.6667, 0.3684], ["N", 0.3333, 1.0, 0.3684], ["N", 0.1667, 0.1667, 0.3684], ["N", 0.3333, 0.5, 0.3684], ["N", 0.5, 0.8333, 0.3684], ["N", 0.5, 0.3333, 0.3684], ["N", 0.6667, 0.6667, 0.3684], ["N", 0.8333, 1.0, 0.3684], ["N", 0.6667, 0.1667, 0.3684], ["N", 0.8333, 0.5, 0.3684], ["N", 0.0, 0.8333, 0.3684], ["N", 1.0, 0.3333, 0.3684], ["H", 0.3333, 1.0, 0.3463], ["H", 0.1667, 0.1667, 0.3463], ["H", 0.3333, 0.5, 0.3463], ["H", 0.5, 0.8333, 0.3463], ["H", 0.6667, 0.6667, 0.3463], ["H", 0.6667, 0.1667, 0.3463], ["H", 0.8333, 0.5, 0.3463], ["H", 0.0, 0.8333, 0.3463], ["H", 1.0, 0.3333, 0.3463], ["Ga", 0.9983, 0.4973, 0.9988], ["Ga", 0.1658, 0.8341, 0.9992], ["Ga", 0.0031, 0.0012, 0.9984], ["Ga", 0.1691, 0.3348, 0.0018], ["Ga", 0.3374, 0.671, 0.9985], ["Ga", 0.3343, 0.165, 0.9997], ["Ga", 0.4986, 0.4975, 0.0001], ["Ga", 0.6674, 0.8294, 0.0003], ["Ga", 0.5029, 0.9997, 0.0013], ["Ga", 0.6647, 0.329, 0.0025], ["Ga", 0.831, 0.6597, 0.0004], ["Ga", 0.8364, 0.1667, 0.0005], ["N", 0.1661, 0.6662, 0.0119], ["N", 0.3338, 0.998, 0.0139], ["N", 0.1682, 0.1654, 0.0141], ["N", 0.3357, 0.5041, 0.0134], ["N", 0.5034, 0.8326, 0.0144], ["N", 0.4983, 0.3311, 0.014], ["N", 0.667, 0.6624, 0.0145], ["N", 0.8355, 0.9978, 0.0131], ["N", 0.67, 0.1653, 0.0146], ["N", 0.8335, 0.4968, 0.0146], ["N", 0.9968, 0.8312, 0.0127], ["N", 0.0014, 0.3355, 0.0144], ["Ga", 0.1666, 0.6665, 0.0552], ["Ga", 0.3332, 0.9998, 0.056], ["Ga", 0.1667, 0.166, 0.0561], ["Ga", 0.3341, 0.5014, 0.0559], ["Ga", 0.5004, 0.8329, 0.0561], ["Ga", 0.4991, 0.3331, 0.0562], ["Ga", 0.6668, 0.6661, 0.0562], ["Ga", 0.8339, 0.9995, 0.0557], ["Ga", 0.6674, 0.1661, 0.0566], ["Ga", 0.834, 0.5001, 0.0564], ["Ga", 0.9994, 0.8334, 0.0555], ["Ga", 0.0, 0.3341, 0.0562], ["N", 0.0, 0.5, 0.07], ["N", 0.1667, 0.8333, 0.07], ["N", 0.0, 0.0, 0.07], ["N", 0.1667, 0.3333, 0.07], ["N", 0.3333, 0.6667, 0.07], ["N", 0.3333, 0.1667, 0.07], ["N", 0.5, 0.5, 0.07], ["N", 0.6667, 0.8333, 0.07], ["N", 0.5, 0.0, 0.07], ["N", 0.6667, 0.3333, 0.07], ["N", 0.8333, 0.6667, 0.07], ["N", 0.8333, 0.1667, 0.07], ["Ga", 0.0, 0.5, 0.1124], ["Ga", 0.1667, 0.8333, 0.1124], ["Ga", 0.0, 0.0, 0.1124], ["Ga", 0.1667, 0.3333, 0.1124], ["Ga", 0.3333, 0.6667, 0.1124], ["Ga", 0.3333, 0.1667, 0.1124], ["Ga", 0.5, 0.5, 0.1124], ["Ga", 0.6667, 0.8333, 0.1124], ["Ga", 0.5, 0.0, 0.1124], ["Ga", 0.6667, 0.3333, 0.1124], ["Ga", 0.8333, 0.6667, 0.1124], ["Ga", 0.8333, 0.1667, 0.1124], ["N", 0.1667, 0.6667, 0.1262], ["N", 0.3333, 1.0, 0.1262], ["N", 0.1667, 0.1667, 0.1262], ["N", 0.3333, 0.5, 0.1262], ["N", 0.5, 0.8333, 0.1262], ["N", 0.5, 0.3333, 0.1262], ["N", 0.6667, 0.6667, 0.1262], ["N", 0.8333, 1.0, 0.1262], ["N", 0.6667, 0.1667, 0.1262], ["N", 0.8333, 0.5, 0.1262], ["N", 0.0, 0.8333, 0.1262], ["N", 1.0, 0.3333, 0.1262], ["Ga", 0.1667, 0.6667, 0.1686], ["Ga", 0.3333, 1.0, 0.1686], ["Ga", 0.1667, 0.1667, 0.1686], ["Ga", 0.3333, 0.5, 0.1686], ["Ga", 0.5, 0.8333, 0.1686], ["Ga", 0.5, 0.3333, 0.1686], ["Ga", 0.6667, 0.6667, 0.1686], ["Ga", 0.8333, 1.0, 0.1686], ["Ga", 0.6667, 0.1667, 0.1686], ["Ga", 0.8333, 0.5, 0.1686], ["Ga", 0.0, 0.8333, 0.1686], ["Ga", 1.0, 0.3333, 0.1686], ["N", 0.0, 0.5, 0.1824], ["N", 0.1667, 0.8333, 0.1824], ["N", 0.0, 0.0, 0.1824], ["N", 0.1667, 0.3333, 0.1824], ["N", 0.3333, 0.6667, 0.1824], ["N", 0.3333, 0.1667, 0.1824], ["N", 0.5, 0.5, 0.1824], ["N", 0.6667, 0.8333, 0.1824], ["N", 0.5, 0.0, 0.1824], ["N", 0.6667, 0.3333, 0.1824], ["N", 0.8333, 0.6667, 0.1824], ["N", 0.8333, 0.1667, 0.1824], ["Ga", 0.0, 0.5, 0.2247], ["Ga", 0.1667, 0.8333, 0.2247], ["Ga", 0.0, 0.0, 0.2247], ["Ga", 0.1667, 0.3333, 0.2247], ["Ga", 0.3333, 0.6667, 0.2247], ["Ga", 0.3333, 0.1667, 0.2247], ["Ga", 0.5, 0.5, 0.2247], ["Ga", 0.6667, 0.8333, 0.2247], ["Ga", 0.5, 0.0, 0.2247], ["Ga", 0.6667, 0.3333, 0.2247], ["Ga", 0.8333, 0.6667, 0.2247], ["Ga", 0.8333, 0.1667, 0.2247], ["N", 0.1667, 0.6667, 0.2386], ["N", 0.3333, 1.0, 0.2386], ["N", 0.1667, 0.1667, 0.2386], ["N", 0.3333, 0.5, 0.2386], ["N", 0.5, 0.8333, 0.2386], ["N", 0.5, 0.3333, 0.2386], ["N", 0.6667, 0.6667, 0.2386], ["N", 0.8333, 1.0, 0.2386], ["N", 0.6667, 0.1667, 0.2386], ["N", 0.8333, 0.5, 0.2386], ["N", 0.0, 0.8333, 0.2386], ["N", 1.0, 0.3333, 0.2386], ["H", 0.3333, 1.0, 0.2607], ["H", 0.1667, 0.1667, 0.2607], ["H", 0.3333, 0.5, 0.2607], ["H", 0.5, 0.8333, 0.2607], ["H", 0.6667, 0.6667, 0.2607], ["H", 0.6667, 0.1667, 0.2607], ["H", 0.8333, 0.5, 0.2607], ["H", 0.0, 0.8333, 0.2607], ["H", 1.0, 0.3333, 0.2607], ["Ta", 0.5006, 0.1458, 0.6705], ["O", 0.1208, 0.9078, 0.8968], ["O", 0.4929, 0.3711, 0.7648], ["O", 0.4268, 0.7563, 0.8277], ["O", 0.3594, 0.7119, 0.9594], ["O", 0.6617, 0.3162, 0.9623], ["O", 0.6524, 0.1947, 0.6966], ["Ta", 0.252, 0.6526, 0.7203], ["O", 0.0927, 0.2667, 0.7519], ["Ta", 0.2724, 0.2885, 0.7556], ["Ta", 0.7533, 0.8973, 0.8984], ["O", 0.3559, 0.9867, 0.9181], ["O", 0.431, 0.7344, 0.7001], ["O", 0.5975, 0.3315, 0.8673], ["O", 0.2596, 0.1598, 0.7296], ["O", 0.3736, 0.7112, 0.7576], ["O", 0.989, 0.488, 0.6466], ["O", 0.5815, 0.8902, 0.9103], ["O", 0.6253, 0.0164, 0.8035], ["Ta", 0.7621, 0.1856, 0.7278], ["O", 0.3773, 0.4703, 0.7321], ["O", 0.2329, 0.1752, 0.7889], ["O", 0.2809, 0.7413, 0.9049], ["O", 0.7095, 0.2795, 0.819], ["Ta", 0.7027, 0.6416, 0.7997], ["O", 0.8801, 0.0717, 0.9088], ["O", 0.8585, 0.6327, 0.6902], ["Ta", 0.5043, 0.6912, 0.6673], ["O", 0.1461, 0.7088, 0.8543], ["O", 0.1525, 0.86, 0.9599], ["O", 0.1781, 0.168, 0.9126], ["O", 0.8621, 0.2534, 0.7699], ["O", 0.4041, 0.9774, 0.8582], ["O", 0.8131, 0.6634, 0.6418], ["O", 0.7011, 0.6485, 0.7568], ["O", 0.164, 0.3291, 0.9626], ["O", 0.9281, 0.2798, 0.705], ["O", 0.1924, 0.4564, 0.8595], ["O", 0.0992, 0.5251, 0.7487], ["Ta", 0.9833, 0.8062, 0.6661], ["O", 0.6455, 0.8348, 0.6473], ["O", 0.8086, 0.8964, 0.8593], ["O", 0.8022, 0.6129, 0.96], ["O", 0.1656, 0.5875, 0.8034], ["Ta", 0.955, 0.9831, 0.8324], ["O", 0.7333, 0.4919, 0.7951], ["O", 0.1134, 0.9521, 0.827], ["O", 0.5124, 0.5055, 0.9603], ["O", 0.9589, 0.4848, 0.959], ["Ta", 0.0601, 0.3894, 0.7757], ["Ta", 0.4295, 0.8621, 0.9338], ["O", 0.8627, 0.2035, 0.6472], ["Ti", 0.2102, 0.9647, 0.7206], ["Ta", 0.0237, 0.1936, 0.9399], ["O", 0.3282, 0.1502, 0.96], ["Ta", 0.241, 0.0072, 0.7962], ["O", 0.857, 0.8109, 0.808], ["O", 0.6992, 0.5091, 0.9116], ["O", 0.1265, 0.8061, 0.6463], ["O", 0.6136, 0.6351, 0.6962], ["Ta", 0.2457, 0.8567, 0.8816], ["O", 0.9101, 0.0809, 0.8075], ["O", 0.5091, 0.0187, 0.6464], ["Ta", 0.5655, 0.52, 0.7314], ["O", 0.633, 0.2242, 0.755], ["O", 0.0366, 0.0319, 0.9576], ["O", 0.1602, 0.5186, 0.6926], ["O", 0.5789, 0.6426, 0.901], ["O", 0.3147, 0.8813, 0.8], ["O", 0.6578, 0.3583, 0.6498], ["O", 0.3832, 0.3848, 0.8768], ["O", 0.5155, 0.9973, 0.9622], ["O", 0.3796, 0.1836, 0.6474], ["Ta", 0.7499, 0.2981, 0.8659], ["O", 0.3554, 0.6499, 0.6438], ["O", 0.3676, 0.0392, 0.698], ["O", 0.672, 0.794, 0.9614], ["O", 0.7135, 0.0116, 0.7295], ["O", 0.9853, 0.352, 0.8166], ["Ta", 0.6612, 0.6448, 0.9396], ["O", 0.2018, 0.7849, 0.7167], ["Ta", 0.0906, 0.5227, 0.8415], ["O", 0.0782, 0.1496, 0.8556], ["O", 0.8731, 0.172, 0.9616], ["O", 0.7832, 0.3177, 0.9067], ["O", 0.7711, 0.1483, 0.8536], ["O", 0.5304, 0.5338, 0.6479], ["O", 0.9107, 0.4659, 0.8584], ["Ta", 0.1833, 0.2902, 0.8821], ["O", 0.0566, 0.9152, 0.7001], ["O", 0.4385, 0.1468, 0.8043], ["O", 0.1681, 0.9321, 0.7606], ["O", 0.5265, 0.6265, 0.7966], ["O", 0.0781, 0.3302, 0.9078], ["Ta", 0.7964, 0.4371, 0.9387], ["O", 0.8283, 0.8079, 0.9178], ["O", 0.6504, 0.5856, 0.8426], ["O", 0.1502, 0.336, 0.648], ["Ta", 0.0117, 0.3553, 0.6675], ["Ti", 0.4585, 0.9319, 0.8238], ["Ta", 0.5988, 0.2942, 0.7869], ["O", 0.9685, 0.9429, 0.6459], ["Ta", 0.3627, 0.6395, 0.7933], ["O", 0.5997, 0.4053, 0.706], ["Ti", 0.7935, 0.1648, 0.8106], ["Ta", 0.6864, 0.5233, 0.6711], ["O", 0.2601, 0.4376, 0.7871], ["Ta", 0.2003, 0.0122, 0.9357], ["Ta", 0.5787, 0.4928, 0.8771]]}, "definitions": "The barrier for holes is the channel's valence edge less the insulator's, and that for electrons is the insulator's conduction edge less the channel's. By our own rule, the glass's valence edge passes over one filled level for every 20 anions, which in oxides usually puts it 0.2 to 0.7 eV under the highest, and with nitrogen can put it further. Its conduction edge passes over up to as many empty levels that are spread over fewer than ten atoms.", "run_times": ["r²SCAN and HSE06 on the channel's crystal (4 atoms): 11 s on 16 vCPUs (Intel Xeon).", "melt, quench and vibrations of the glass with PET-MAD, 6 runs (100 atoms): 1,506 to 2,053 s each on 4 vCPUs (AMD EPYC).", "r²SCAN relaxation of the glass in the DFT code, 6 runs (100 atoms): 267 to 587 s each on 16 vCPUs (AMD EPYC, Intel Xeon).", "levels of the glass in the DFT code, once with HSE06 and twice with dielectric-dependent PBE0, 6 runs (100 atoms): 223 to 721 s each on 16 vCPUs (AMD EPYC, Intel Xeon).", "melt and quench of the insulator on the channel with PET-MAD, 10 runs (277 atoms): 678 to 1,717 s each on 16 vCPUs (AMD EPYC, Intel Xeon).", "r²SCAN relaxation of the stack in the DFT code, 10 runs (367 atoms): 344 to 980 s each on 16 vCPUs (AMD EPYC, Intel Xeon)."]}